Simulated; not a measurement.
{"formula": "C8H10O4", "space_group": "P-1", "property": "electric field gradients and quadrupole couplings", "method": {"name": "r²SCAN+rVV10", "program": "dft", "known_error": "In our tests on 74 crystals, 83 quadrupole couplings of various elements lay typically 10% from the measured ones, and within 25% four times in five, though small ones can be far off."}, "notes": ["The gradients are for atoms at rest. Vzz is the tensor's principal value of largest size. A coupling is the size of eQVzz/h, for the isotope's tabulated quadrupole moment Q (Stone, IAEA, INDC(NDS)-0833, 2021). A site's number counts its element's sites in the structure's order.", "Our tests had no ²H. Where water or a CH₃, NH₃ or NH₄ group turns, a measured coupling is an average, and can be far smaller.", "The remaining notes are on the crystal's structure and ground state.", "In a crystal of molecules, the gap in r²SCAN+rVV10 was typically 35 to 45% narrower than by G₀W₀ in our tests."], "caution": "Some of these results are doubtful; see the notes after them.", "values": {"sites": {"C1": {"Vzz_1e21_V_per_m2": -3.41, "asymmetry": 0.89}, "C2": {"Vzz_1e21_V_per_m2": 2.64, "asymmetry": 0.65}, "C3": {"Vzz_1e21_V_per_m2": 5.03, "asymmetry": 0.03}, "C4": {"Vzz_1e21_V_per_m2": 4.09, "asymmetry": 0.27}, "H1": {"Vzz_1e21_V_per_m2": 2.77, "asymmetry": 0.05, "isotope": "2H", "quadrupole_coupling_size_MHz": 0.191, "highest_NQR_line_MHz": 0.146}, "H2": {"Vzz_1e21_V_per_m2": 2.67, "asymmetry": 0.1, "isotope": "2H", "quadrupole_coupling_size_MHz": 0.184, "highest_NQR_line_MHz": 0.143}, "H3": {"Vzz_1e21_V_per_m2": 2.74, "asymmetry": 0.09, "isotope": "2H", "quadrupole_coupling_size_MHz": 0.189, "highest_NQR_line_MHz": 0.146}, "H4": {"Vzz_1e21_V_per_m2": 2.74, "asymmetry": 0.1, "isotope": "2H", "quadrupole_coupling_size_MHz": 0.19, "highest_NQR_line_MHz": 0.147}, "H5": {"Vzz_1e21_V_per_m2": 2.68, "asymmetry": 0.03, "isotope": "2H", "quadrupole_coupling_size_MHz": 0.185, "highest_NQR_line_MHz": 0.14}, "O1": {"Vzz_1e21_V_per_m2": -14.3, "asymmetry": 0.11, "Vzz_axis": "at 89° to its shortest bond (to C)", "isotope": "17O", "quadrupole_coupling_size_MHz": 8.83, "highest_NQR_line_MHz": 2.64}, "O2": {"Vzz_1e21_V_per_m2": 15.1, "asymmetry": 0.37, "Vzz_axis": "at 34° to its shortest bond (to C)", "isotope": "17O", "quadrupole_coupling_size_MHz": 9.37, "highest_NQR_line_MHz": 2.74}}}, "structure": {"cell": {"a": 5.665, "b": 5.751, "c": 6.332, "alpha": 105.73, "beta": 104.33, "gamma": 92.73}, "sites": [["C", "2i", 0.0587, 0.2331, 0.2771], ["C", "2i", 0.1918, 0.0434, 0.3494], ["C", "2i", 0.3271, 0.6741, 0.8984], ["C", "2i", 0.4316, 0.0903, 0.4631], ["H", "2i", 0.0908, 0.8646, 0.3079], ["H", "2i", 0.2521, 0.5995, 1.0125], ["H", "2i", 0.3325, 0.5284, 0.7488], ["H", "2i", 0.5088, 0.7732, 0.9853], ["H", "2i", 0.4721, 0.7288, 0.4979], ["O", "2i", 0.1464, 0.4407, 0.3058], ["O", "2i", 0.1785, 0.8501, 0.8277]], "relaxed_in": "r²SCAN+rVV10", "starting_structure": "a measured one from the Crystallography Open Database"}, "ground_state": {"method": "r²SCAN+rVV10", "program": "dft", "energy_above_hull_meV_per_atom": 231, "magnetic_order": "none"}, "notes_on_the_results": {"notes": ["By Löwdin's projections, O1's p orbital along the axis of Vzz holds 1.82 electrons, and the two across it 1.48 each on average; O2's p orbital along the axis of Vzz holds 1.27 electrons, and the two across it 1.70 each on average. These counts move charge from anions to cations, so they compare only between sites with like neighbours, and to about 0.03 electron. In our tests such counts followed large changes of a gradient, but not always those of about 10%.", "Where the asymmetry is near 1, Vzz's sign and axis say little.", "The remaining notes are on the crystal's structure and ground state.", "Its volume ends 8% smaller than in the measured structure from which it began. The calculation leaves out thermal and zero-point expansion."]}, "run_times": {"this_property": ["r²SCAN+rVV10 single point with electric field gradients (22 atoms, 245 k-points): 9 s on 16 vCPUs (AMD EPYC).", "r²SCAN+rVV10 single point (22 atoms, 245 k-points): 11 s on 16 vCPUs (AMD EPYC).", "Together these used 5.3 vCPU-minutes."]}}